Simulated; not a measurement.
{"formula": "Ti8FeCo2", "space_group": "C2/m", "property": "magnetic ground state among collinear orders", "method": {"name": "r²SCAN", "program": "dft", "known_error": "On metals of V to Ni other than oxides and halides in our tests, it told rightly whether a magnet has a net moment or is an antiferromagnet in 82 of 96, made strong magnets' net moments 14% too large on average, and gave moments to 13 of 22 that have no magnetic order. Its competing phases and elements may have used any of our builds. Put on one zero, their energies agreed within 0.13 meV per atom in nine of ten, but about one magnetic run in fifty ended in another state."}, "notes": ["r²SCAN puts the magnetic metals Cr, Fe and Co too low in energy beside many of their compounds, so one that has been made can seem unstable, most of all where that element is among its competing phases."], "values": {"magnetic_order": "none", "kind_of_order_is_decided_in_this_method": true, "net_moment_μB_per_formula_unit": 0.0}, "structure": {"cell": {"a": 14.026, "b": 4.337, "c": 5.521, "beta": 100.25}, "sites": [["Ti", "4i", 0.0896, 0, 0.4451], ["Ti", "4i", 0.1671, 0, 0.9603], ["Ti", "4i", 0.3137, 0, 0.6849], ["Ti", "4i", 0.4652, 0, 0.2472], ["Fe", "2a", 0, 0, 0], ["Co", "4i", 0.2923, 0, 0.2714]], "relaxed_in": "r²SCAN", "starting_structure": "a calculated one from the Alexandria database"}, "ground_state": {"method": "r²SCAN", "program": "dft", "energy_above_hull_meV_per_atom": 80}, "notes_on_the_results": {"notes": ["No lower state came from starting with parallel or opposed spins."]}}